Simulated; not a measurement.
{"formula": "BaAuAs", "space_group": "P6_3/mmc", "property": "plasma frequency and Fermi velocity", "method": {"name": "r²SCAN+rVV10", "program": "The DFT code and BoltzTraP2 26.3.1", "known_error": "In our tests on 28 metals, its plasma frequencies missed the measured ones by 13% in the median and were mostly too high, most of all in the magnets Fe and FeSn, at 1.7 and 2.6 times the measured."}, "caution": "Some of these results are doubtful; see the notes after them.", "values": {"plasma_frequency_eV": null, "rms_fermi_velocity_1e5_m_per_s": null, "resistivity_times_mean_free_path_1e-16_ohm_m2": null}, "structure": {"cell": {"a": 4.552, "c": 9.031}, "sites": [["Ba", "2a", 0, 0, 0], ["Au", "2c", "1/3", "2/3", 0.25], ["As", "2d", "1/3", "2/3", 0.75]], "relaxed_in": "r²SCAN+rVV10", "starting_structure": "a calculated one from the Materials Project"}, "ground_state": {"method": "r²SCAN+rVV10", "program": "dft", "energy_above_hull_meV_per_atom": 0, "magnetic_order": "none"}, "notes_on_the_results": {"notes": ["BoltzTraP2 interpolated the bands from 1694 irreducible k-points. The sums over the Fermi surface are at 300 K, without spin–orbit coupling. The plasma frequency is Drude's, unscreened. All electrons are taken to have one mean free path λ, which isn't calculated. Correlations that make electrons heavier are left out. The figures below failed a check, so they are only a guide, and aren't given as values.", "The plasma frequency is 1.25 eV in the ab plane and 0.35 along c, with a root mean square of 1.04. The root-mean-square velocity is 6.01 × 10⁵ m/s.", "The resistivity times λ is 219 × 10⁻¹⁶ Ω m² in the ab plane and 1400 along c, with a harmonic mean of 306. A product of over 999 isn't given as a value, since it is only rough, and the k-mesh's noise can make it far too low.", "These figures aren't settled: between the two densest k-meshes that were used, the lowest, the middle and the highest plasma frequency differ by 0.03, 0.14 and 0.14 eV, and their root mean square by 11%.", "These figures fail our check of the slopes at some points, where the interpolated ones are about 12% too shallow."]}, "run_times": {"this_property": ["r²SCAN+rVV10 single point with band energies (6 atoms, 405 k-points, bands at 42 k-points): 15 s on 4 vCPUs (Intel Xeon).", "r²SCAN+rVV10 single point with band energies, 8 runs (6 atoms, 405 k-points): from 6 s (bands at 320 k-points) to 32 s (bands at 1,694 k-points) on 16 vCPUs, summing to 2.2 min.", "BoltzTraP2, band interpolation and Boltzmann transport, 5 runs (6 atoms): from 3 s (6 bands, 135 irreducible k-points) to 24 s (6 bands, 1,694 irreducible k-points) on 4 vCPUs (Intel Xeon), summing to 44 s.", "Together these used 39 vCPU-minutes."]}}